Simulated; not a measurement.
{"formula": "LiTi3S6", "space_group": "P-3m1", "property": "Bader charges", "method": {"name": "r²SCAN+rVV10, with Bader's analysis of the density", "program": "our DFT code", "known_error": "In our tests on over 100 crystals, our DFT code's and VASP's mean charges of an element differed by 0.01 e in the median, and by about 0.3 e at most, in perchlorates, where our DFT code's match a calculation with all the electrons."}, "notes": ["Sites are numbered by element in the order of the structure's list, and are given only where an element's atoms differ by 0.05 e or more.", "A Bader charge is not an oxidation state: in a salt it's usually smaller, and in an alloy it also counts how the atoms share the space.", "Our own script averages the atoms' charges, and gives any maximum of the density on a bond between two like atoms of a non-metal or metalloid to those atoms.", "Electrons between the atoms, as in an electride, count as an atom's unless the density has a maximum there."], "caution": "The crystal's structure or ground state is in some doubt; see the notes after the results.", "values": {"mean_charges_e": {"Li": 0.89, "Ti": 1.81, "S": -1.05}, "charges_of_unlike_sites_e": {"Ti1": 1.85, "Ti2": 1.79, "S1": -1.27, "S2": -0.94, "S3": -0.96}, "mean_basin_volumes_Å3": {"Li": 3.4, "Ti": 8.8, "S": 24.7}}, "structure": {"cell": {"a": 3.414, "c": 17.627}, "sites": [["Li", "1a", 0, 0, 0], ["Ti", "1b", 0, 0, 0.5], ["Ti", "2c", 0, 0, 0.1774], ["S", "2d", "1/3", "2/3", 0.092], ["S", "2d", "1/3", "2/3", 0.4203], ["S", "2d", "1/3", "2/3", 0.7446]], "relaxed_in": "r²SCAN+rVV10", "starting_structure": "a calculated one from the Materials Project"}, "ground_state": {"method": "r²SCAN+rVV10", "program": "our DFT code", "energy_above_hull_meV_per_atom": 18, "magnetic_order": "none"}, "notes_on_the_results": {"notes": ["The remaining notes are on the crystal's structure and ground state.", "The crystal's relaxation moved far from the starting structure.", "The crystal lies 18 meV per atom above another structure of this formula, one built by analogy with a form of Ti₃RuS₆, in space group R-3."]}, "run_times": {"this_property": ["Our DFT code, r²SCAN+rVV10 single point with Bader charges (10 atoms, 576 k-points): 10 s on 16 vCPUs (AMD EPYC)."]}}